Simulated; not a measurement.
{"film": "CoSi2", "face": "CoSi₂(111)", "precursor": "CoCl2", "co_reactants": ["SiH3CH3"], "about": "A calculated cycle of thermal atomic layer deposition (ALD), in growth on one face of the film itself, so it says nothing of nucleation on another material. Its values are calculated, and use a measurement only where they say so. The precursor and the process may never have been tried, and volatility wasn't calculated. * marks an adsorbed species, (g) a gas and (s) a solid. Formulas show which atoms are joined, and no multiple bonds.", "caveat": "In rev-vdW-DF2's tests of this slab with Cl, CO and an adatom, a finer k-mesh than the energies' moved an energy of adsorption by up to 0.02 eV (1.6%), a wider cell (where the site was the same) by 0.01 eV (1.2%), and more held layers by 0.09 eV (7.5%), where the percentages are of those energies' mean size.", "series": ["Thermal ALD on CoSi₂(111) with SiH3CH3, in which the metal's precursor changes", "Thermal ALD on CoSi₂(111) from CoCl2, in which the co-reactant changes", "Thermal ALD from CoCl2 and SiH3CH3, in which the film or its face changes"], "conditions": "CoCl2 at 10 Pa for 2 s, then SiH3CH3 at 100 Pa for 10 s, each followed by 5 s in vacuum. Single CoCl2 units are in equilibrium with larger molecules, which are taken to land as such units with no barrier.", "method": {"slab": "The slab was cut from the crystal at rev-vdW-DF2's lattice (a = 5.349 Å), and is 10.7 Å thick, with its lowest 50% of atoms held and Si outermost. In rev-vdW-DF2 it had the lowest surface energy of 18 endings of 9 low-index faces that aren't polar, each in its smallest cell, at chemical potentials midway between those of the film's equilibria with its two neighbouring solids.", "dft": "Plane-wave PAW DFT in our DFT code. Each adsorbed fragment and each step was calculated alone on a slab about 11 to 14 Å wide. Learned potentials proposed poses and paths, and rev-vdW-DF2 gave the structures and the adsorbates' harmonic vibrations. r²SCAN+rVV10, optB88-vdW and RPBE are single points on those. optB88-vdW is close kin to rev-vdW-DF2, so their agreement shows little. RPBE has no dispersion, and can leave a molecule unbound on those structures, which acts as a false barrier to its landing, so its kinetics means little for bulky precursors.", "network": "The steps were listed by rule: the loss of each ligand, the scissions of small fragments, chosen transfers of H and of ligands, and the ways to volatile products. A step outside that list may be faster. A metal complex or silane that any of our cycles doses is taken only in the pose in which it lands, even where a step makes it on the face. Some have a form that is lower by 0.2 to about 2 eV, so such a step can be far too slow. No step here joins C* to C2*, which can matter. ", "rates": "Harmonic transition-state theory, on the adsorbates' own modes less a saddle's lowest, with those under 50 cm⁻¹ raised to that, and ideal gases with their full entropy. There's no tunnelling, and equivalent paths count once. Diffusion and a molecule's landing in its adsorbed state are assumed to have no barrier. An atom joins or leaves a solid, with no barrier, as a bare adatom. On a flat face a lone one usually lies well above the solid, so the last ligand may leave more easily at a real step or island. A metal atom can also do so with one of the face's O, as at a kink, and in a further run with one halogen. Either can give etching, which may or may not be real. Where DFT's layers of a compound film's own elements, or of Al or Zn, gather into islands, atoms also pass straight between those and the solids, which can speed etching as well as growth, though a step's values are a lone adatom's. Other atoms first have to leave theirs.", "simulation": "Our own mean-field rate equations, with 15 sites a nm² and nothing fitted to measurements, ran from the clean face for up to 100 cycles. Residues can go on building up for thousands, so even a growth that isn't marked as still changing may later fall, or stop. By-products never return, one with a metal, Si or B but no C or H leaves no faster than its vapour pressure in that functional allows (where it isn't also a reactant, and the calculated solids and 100 Pa of O2 can make it up; RPBE's is often many powers of ten above the others', and can give false etching), and the face keeps its structure. In a cycle, residues stay on top and block the face, and a solid that their chemical potentials favour is only noted. The precursor was also run by itself, on the steps that all its cycles on this face share, and once more with its metal's carbides, nitrides, oxides and phosphides free to grow and one atomic layer of the film within reach. Any carbon of its own can also become graphite, with no barrier, in a third such run, and in no other. In those three its own O, and its N except on a nitride, are crowded as its other fragments are. No other solid has a surface of its own, so the model can miss the growth of an oxide that ends a real window. The cycles ended sooner only where they repeated exactly, or were very slow to integrate. Any others are marked as still changing if their deposit varied by over 5% plus 0.005 atoms a nm² in the last 30, unless they swing. A swing's mean can depend on the time steps. The metal and each calculated compound of the film's two elements can grow, with no barrier to nucleation or to mixing, though a bare metal atom reaches a compound only through its pure solid, and one atomic layer of the earlier film can react in each cycle, or in the whole of a reactant's run by itself. Many windows rest on that depth. Si or B that nothing takes up stays adsorbed, so its dose limits itself by assumption. Bare foreign adatoms that are under 1e-20 a site name no solid, unless the face also holds islands of them, or bare carbon chains.", "crowding": "A fragment's binding weakens as in DFT's layers of it, or of one with the same two or more atoms other than H, and steeply beyond the densest, which a small cell can make too sharp for a large ligand. Any other, and NH3, is raised by the layer's spreading pressure times its van der Waals footprint, and if it's volatile by at most its binding. Any attraction in DFT's layers is left out, unless single atoms gather into islands. A gas with a calculated vapour pressure counts as volatile above 1e-4 Pa, a sharp switch that can itself start or stop the growth. Only this cycle's own layers lend their curves, so another cycle on this face may crowd the same fragment differently. A molecule that may lie on top of the layer takes almost no room, so one that evaporates slowly can pile up past a layer. A metal complex's saddle is raised as its reactants are, and any other by the mean of its two sides. There are no hydrogen bonds between unlike species, so NH3 and H2O are hindered too much. In 5678 of our rev-vdW-DF2 calculations of a fragment or a saddle in a layer of another, made after this rule was chosen, the mean rise was 0.52 eV, and 0.80 eV by this rule, whose mean error was 0.50 eV (77% of the rises' mean size). 40% of those layers were of O, CO, Cl or F, and 75% on pure metals. A full layer can jam, since a step's products need their whole size in it, which can give a false lack of growth. Growth can be very sensitive to those sizes: making one residue 7% smaller cut one cycle's a hundredfold, and giving fragments that differ only in H their own sizes, in place of one, moved some onsets by over 200 K, in several functionals alike. The model also assumes that H crowds only H, that bare metal atoms crowd only each other, that a co-reactant's own O, N, halogen, Si, B, Al or Zn species crowd only each other (but for O beside a halide or oxide precursor), and that all the rest crowd each other. In DFT's layers those groups do crowd each other. The assumption stands in for a real layer's defects and for reactions on top of it, so the groups' amounts can add up to more than a real face holds. One further run has a single group."}, "checks_against_measurements": ["This model missed our pass mark against published processes (70% of each outcome right, and temperatures within 50 K, better than guessing their median and 75% in order). So did an earlier version, whose cases guided its changes. It ran at its own doses, on flat faces, and is fitted to no case, but wasn't built blind to any. Growth counted, self-limited or not, at any temperature that the paper tried, unless one foreign solid stayed favoured. The figures are rev-vdW-DF2's. Its new cases are too few for a pass. Of 6 processes that grew the metal, it grew it in 3, but all of those are just old cases with one more dose. In 6 that grew an oxide or a nitride, it grew no metal, but nothing else either. For 7 precursors, its temperatures of decomposition were a mean 219 K from the published ones (42% of the absolute temperature; +162 K with its sign), or 120 K (23%; +40 K) if their carbon can become graphite, against 85 K for guessing their median. Many of the published ones are only upper bounds, and one is disputed. On the old cases, which are no test of the changes, it grew the metal in 19 of the 24 that did (RPBE in 4, and rev-vdW-DF2 in 2 if every adsorbate crowds every other), and wrongly in 3 of the 11 that didn't. It was off by 78 K (16%; +58 K) in 18 lowest reported temperatures of growth, against 47 K for guessing, and by 267 K (50%; +255 K) in 8 of decomposition, or 126 K (24%; +37 K) with graphite, against 86 K. Temperatures outside 50 to 650 °C count as those ends, and without graphite 9 of the 15 precursors didn't decompose below 650 °C. Most of the processes that grew the metal burn the ligands of Ru, Rh or Ir, and none confirms the model's growth from a chloride, or of a silicide or an aluminide.", "Against the tabulated enthalpies of 26 whole reactions of 12 precursors (halides, carbonyls and RuO₄), for each molecule of precursor, the mean absolute error was 1.57 eV (47% of the mean size) in rev-vdW-DF2, 1.59 (47%) in r²SCAN+rVV10, 1.94 (57%) in optB88-vdW and 1.76 (52%) in RPBE. Every one was too far uphill in every method, so the methods' spread doesn't show this error. VASP repeated three of them in all but RPBE, and was a further 0.05 to 0.36 eV uphill (2% to 13% of the error). In rev-vdW-DF2, 93 differences between them of over 0.3 eV (5.1 on average) were 15% off, and 95% had the right sign. So rev-vdW-DF2 missed our pass mark (0.5 eV and 15%). For 3 that burn two precursors' ligands, the mean absolute error was 5.53 eV (8.9% of the mean size) in rev-vdW-DF2, 4.46 (7.1%) in r²SCAN+rVV10, 5.67 (9.1%) in optB88-vdW and 4.88 (7.8%) in RPBE. So rev-vdW-DF2 missed our pass mark (the same).", "Against 15 barriers of small molecules on Ru, Rh, Ir and NiAl, derived from measurements (three are those of functionals that match molecular beams, one of them RPBE), the mean absolute error was 0.41 eV (46% of the mean size) in rev-vdW-DF2, 0.50 (55%) in r²SCAN+rVV10, 0.35 (39%) in optB88-vdW and 0.16 (18%) in RPBE. On average rev-vdW-DF2 put the 7 from the gas 0.56 eV (77%) too low, the 5 splittings on the surface 0.29 eV (31%) too low and the 3 recombinations 0.28 eV (22%) too high. In rev-vdW-DF2, 29 differences between them of over 0.2 eV (0.87 on average) were 58% off, and 86% had the right sign. So rev-vdW-DF2 missed our pass mark (0.2 eV and 25%, with differences under 50% off and 85% right in sign). RPBE met it. Trends between faces are barely tested. No measured case had a halogen, a precursor or a large ligand, or was on Mo or a silicide.", "Against 9 binding energies of H, O and small molecules on Ru, Rh and Ir, derived from measurements, the mean absolute error was 0.33 eV (29% of the mean size) in rev-vdW-DF2, 0.49 (43%) in r²SCAN+rVV10, 0.33 (29%) in optB88-vdW and 0.29 (25%) in RPBE. In rev-vdW-DF2, all of them were too strong. RPBE's error is mostly that of NH₃ and two alkanes, which it binds too weakly or not at all. In rev-vdW-DF2, 7 differences between them of over 0.2 eV (0.61 on average) were 25% off, and 100% had the right sign. So rev-vdW-DF2 missed our pass mark (0.2 eV and 25%, with differences under 50% off and 85% right in sign). Trends between faces are barely tested. No measured case had a halogen, a precursor or a large ligand, or was on Mo or a compound."], "this_network": {"fragments": 46, "steps": {"with a saddle": 68, "with an estimated top": 2, "dropped, since a fragment of theirs falls apart by itself": 1}, "layers": 12}, "how_steps_are_given": "Each functional's list is the reaction energy and the barrier (electronic, in eV), and log10 of the rate constant per second at 200, 300 and 400 °C. All are for the bare face, and count from reactants that lie apart, so crowding changes them. A rate is the constant times each reactant's coverage, and a landing's is for one site at its dose's pressure. The bonds and the prefactor are rev-vdW-DF2's, and the prefactor goes with the electronic barrier at 300 °C. The lists of fastest steps rank only scissions, chosen transfers and desorption, and not additions or most other reverse steps, which may be faster.", "cycle": {"simulation": "rev-vdW-DF2's at 275 °C", "outcome": "self-limited growth; a dose converts or removes nearly all of the main solid within reach, so the amounts may depend on that assumed depth", "its last cycle's balance for each Co atom, to two figures, without traces but with side reactions, which an endless supply of gas can make huge": "0.49 [CoCl2]2(g) + 1.9 SiH3CH3(g) → 0.52 CoSi2(s) + 0.48 CoSi(s) + 0.28 SiCl4(g) + 0.072 SiCl2(g) + 0.94 C2H4(g) + 3.5 H2(g) + 0.58 HCl(g)", "route": "One closed route along that cycle's net flows, for one unit of CoSi2. Others run beside it, so its net reaction needn't be the balance.", "net": {"reaction": "1/2 [CoCl2]2(g) + 5/2 SiH3CH3(g) → CoSi2(s) + 1/2 SiCl4(g) + 5/4 C2H4(g) + 5 H2(g)", "electronic energy, and free energy at 200, 300 and 400 °C with each gas at 1 bar, in eV": {"rev-vdW-DF2": [-1.76, -3.76, -4.1, -4.45], "r²SCAN+rVV10": [-0.86, -2.86, -3.2, -3.55], "optB88-vdW": [-1.35, -3.35, -3.68, -4.03], "RPBE": [-0.81, -2.81, -3.14, -3.49]}, "agreement": "The functionals agree on the sign at 300 °C, where they differ by up to 0.96 eV, or 27% of its mean size.", "by_other_methods": {"about": "Enthalpy at 298 K, partly from measurement. The gases and the solid's free atoms are in each method, in Gaussians, with rev-vdW-DF2's vibrations. The atoms condense by their elements' measured enthalpies of sublimation (CRC Handbook, 2000), and a compound forms from its elements in rev-vdW-DF2. It has no spin–orbit coupling, whose lowering of a heavy atom would put deposition further downhill. No rate or simulation uses it. Against the tabulated enthalpies of 12 reductions of gaseous halides and oxides by H₂, the mean absolute error was 0.46 eV (20% of the mean size) in ωB97M-V, 0.55 (23%) in ωB97M(2) and 0.35 (15%) in CCSD(T). So ωB97M-V missed our pass mark (0.5 eV and 15%). On the 26 reactions by which the slabs' methods were checked, the mean absolute error was 0.72 eV (21% of the mean size) in ωB97M-V, 0.85 (25%) in ωB97M(2) and 0.32 (9.4%) in CCSD(T). On the 3 that burn ligands, the mean absolute error was 1.68 eV (2.7% of the mean size) in ωB97M-V, 1.68 (2.7%) in ωB97M(2) and 0.32 (2.1%) in CCSD(T) (on the 1 that gave a value). No scored case had Rh or Ir. The double hybrid ωB97M(2) can break down on Ni and Co complexes: it gives 4.0 eV for Ni(CO)4 → Ni + 4 CO, over twice CCSD(T)'s 1.9. No scored case had Co.", "enthalpy_at_25_°C_eV": {"ωB97M-V": -1.31, "ωB97M(2)": -1.24}}}, "doses": [{"dose": "CoCl2", "sum": "1/3 CoSi2(s) + 1/2 [CoCl2]2(g) → 1/6 Co2Si(s) + Co(s) + 1/2 SiCl4(g)", "steps": [{"step": "[CoCl2]2(g) → 2 CoCl2*", "times": "1/2", "rev-vdW-DF2": [-5.55, 0.0, 3.7, 3.6, 3.3], "r²SCAN+rVV10": [-4.56, 0.0, 3.7, 3.5, 2.7], "optB88-vdW": [-5.26, 0.0, 3.7, 3.6, 3.1], "RPBE": [-3.68, 0.0, 3.1, 1.4, 0.1]}, {"step": "CoCl2* → CoCl* + Cl*", "rev-vdW-DF2": [-0.06, 0.24, 10.2, 10.6, 10.9], "r²SCAN+rVV10": [-0.07, 0.3, 9.5, 10.1, 10.4], "optB88-vdW": [-0.04, 0.26, 10.0, 10.5, 10.8], "RPBE": [-0.05, 0.31, 9.4, 10.0, 10.4], "bonds_at_the_saddle": "Co–Cl 2.66 Å", "log10_prefactor": 12.7}, {"step": "CoCl* → Co* + Cl*", "rev-vdW-DF2": [-0.01, 8.1, 8.9, 9.5], "r²SCAN+rVV10": [-0.33, 0.17, 10.9, 11.2, 11.4], "optB88-vdW": [0.01, 0.46, 7.8, 8.6, 9.3], "RPBE": [0.02, 0.52, 7.2, 8.2, 8.8], "bonds_at_the_saddle": "Co–Cl 2.71 Å", "log10_prefactor": 12.7}, {"step": "Co* → Co(s)", "reaction_energy_eV": {"rev-vdW-DF2": 0.24, "r²SCAN+rVV10": 0.29, "optB88-vdW": 0.21, "RPBE": 0.38}}, {"step": "CoSi2(s) → CoSi(s) + Si*", "times": "1/3", "reaction_energy_eV": {"rev-vdW-DF2": 0.13, "r²SCAN+rVV10": 0.12, "optB88-vdW": 0.24, "RPBE": -0.01}}, {"step": "2 CoSi(s) → Co2Si(s) + Si*", "times": "1/6", "reaction_energy_eV": {"rev-vdW-DF2": 0.98, "r²SCAN+rVV10": 0.86, "optB88-vdW": 0.92, "RPBE": 0.86}}, {"step": "Cl* + Si* → SiCl*", "times": "1/2", "rev-vdW-DF2": [-0.26, 0.39, 8.7, 9.4, 10.0], "r²SCAN+rVV10": [-0.38, 0.58, 6.6, 7.7, 8.5], "optB88-vdW": [-0.25, 0.28, 9.9, 10.4, 10.8], "RPBE": [-0.49, 8.1, 9.0, 9.5], "bonds_at_the_saddle": "Si–Cl 3.12 Å", "log10_prefactor": 12.8}, {"step": "SiCl* + Cl* → SiCl2*", "times": "1/2", "rev-vdW-DF2": [-0.04, 0.68, 6.0, 7.2, 8.1], "r²SCAN+rVV10": [0.22, 1.02, 2.3, 4.2, 5.5], "optB88-vdW": [-0.2, 0.53, 7.6, 8.5, 9.2], "RPBE": [0.05, 0.82, 4.5, 6.0, 7.1], "bonds_at_the_saddle": "Si–Cl 2.74 Å", "log10_prefactor": 13.2}, {"step": "SiCl2* + Cl* → SiCl3*", "times": "1/2", "rev-vdW-DF2": [-0.09, 0.27, 9.7, 10.2, 10.6], "r²SCAN+rVV10": [0.09, 0.4, 8.4, 9.1, 9.7], "optB88-vdW": [-0.15, 0.24, 10.1, 10.5, 10.8], "RPBE": [-0.08, 0.29, 9.5, 10.0, 10.4], "bonds_at_the_saddle": "Cl–Si 2.86 Å", "log10_prefactor": 12.6}, {"step": "SiCl3* + Cl* → SiCl4*", "times": "1/2", "rev-vdW-DF2": [0.87, 1.93, -7.7, -4.1, -1.6], "r²SCAN+rVV10": [1.03, 2.09, -9.5, -5.6, -2.8], "optB88-vdW": [0.73, 1.87, -7.1, -3.6, -1.2], "RPBE": [0.33, 1.73, -5.6, -2.4, -0.1], "bonds_at_the_saddle": "Si–Cl 2.25 Å", "log10_prefactor": 12.9}, {"step": "SiCl4* → SiCl4(g)", "times": "1/2", "rev-vdW-DF2": [0.4, 0.4, 12.0, 12.6, 12.9], "r²SCAN+rVV10": [0.42, 0.42, 11.8, 12.4, 12.8], "optB88-vdW": [0.51, 0.51, 10.9, 11.6, 12.1], "RPBE": [-0.22, 0.0, 13.0, 13.1, 13.1], "log10_prefactor": 16.1}]}, {"dose": "SiH3CH3", "sum": "1/6 Co2Si(s) + Co(s) + 5/2 SiH3CH3(g) → 4/3 CoSi2(s) + 5/4 C2H4(g) + 5 H2(g)", "steps": [{"step": "SiH3CH3(g) → SiH3CH3*", "times": "5/2", "rev-vdW-DF2": [-0.28, 0.0, 5.1, 5.0, 5.0], "r²SCAN+rVV10": [-0.28, 0.0, 5.1, 5.0, 5.0], "optB88-vdW": [-0.35, 0.0, 5.1, 5.0, 5.0], "RPBE": [0.14, 0.14, 1.4, 1.9, 2.3]}, {"step": "SiH3CH3* → SiH2CH3* + H*", "times": "5/2", "rev-vdW-DF2": [-0.95, 0.4, 8.0, 8.7, 9.1], "r²SCAN+rVV10": [-1.23, 0.24, 9.8, 10.1, 10.3], "optB88-vdW": [-0.78, 0.5, 6.9, 7.8, 8.3], "RPBE": [-0.72, 6.5, 7.4, 8.1], "bonds_at_the_saddle": "Si–H 1.69 Å", "log10_prefactor": 12.2}, {"step": "SiH2CH3* → SiHCH3* + H*", "times": "5/2", "rev-vdW-DF2": [-0.38, 0.13, 11.3, 11.4, 11.6], "r²SCAN+rVV10": [-0.6, 0.0, 12.7, 12.7, 12.6], "optB88-vdW": [-0.29, 0.19, 10.7, 10.9, 11.1], "RPBE": [-0.39, 0.14, 11.2, 11.4, 11.5], "bonds_at_the_saddle": "Si–H 2.15 Å", "log10_prefactor": 12.6}, {"step": "SiHCH3* → SiCH3* + H*", "times": "5/2", "rev-vdW-DF2": [-0.23, 0.82, 4.4, 5.9, 6.9], "r²SCAN+rVV10": [-0.48, 0.82, 4.4, 5.8, 6.9], "optB88-vdW": [-0.06, 0.84, 4.2, 5.7, 6.7], "RPBE": [-0.39, 0.81, 4.5, 5.9, 6.9], "bonds_at_the_saddle": "Si–H 2.43 Å", "log10_prefactor": 13.1}, {"step": "SiCH3* → CH3* + Si*", "times": "5/2", "rev-vdW-DF2": [0.38, 1.54, -3.4, -0.6, 1.4], "r²SCAN+rVV10": [0.53, 1.85, -6.8, -3.4, -1.0], "optB88-vdW": [0.33, 1.44, -2.4, 0.2, 2.1], "RPBE": [0.55, 1.77, -5.9, -2.7, -0.4], "bonds_at_the_saddle": "C–Si 2.21 Å", "log10_prefactor": 12.9}, {"step": "1/3 Co2Si(s) + Si* → 2/3 CoSi2(s)", "times": "1/2", "reaction_energy_eV": {"rev-vdW-DF2": -0.41, "r²SCAN+rVV10": -0.37, "optB88-vdW": -0.47, "RPBE": -0.28}}, {"step": "CH3* → CH2* + H*", "times": "5/2", "rev-vdW-DF2": [0.32, 0.73, 6.0, 7.1, 7.9], "r²SCAN+rVV10": [0.25, 0.67, 6.6, 7.6, 8.4], "optB88-vdW": [0.4, 0.83, 4.9, 6.2, 7.2], "RPBE": [0.43, 0.85, 4.7, 6.1, 7.0], "bonds_at_the_saddle": "C–H 1.74 Å", "log10_prefactor": 13.5}, {"step": "2 CH2* → C2H4*", "times": "5/4", "rev-vdW-DF2": [0.01, 0.72, 4.9, 6.3, 7.2], "r²SCAN+rVV10": [0.01, 0.73, 4.8, 6.1, 7.1], "optB88-vdW": [0.08, 0.73, 4.7, 6.1, 7.1], "RPBE": [-0.03, 0.72, 4.8, 6.2, 7.2], "bonds_at_the_saddle": "C–C 2.18 Å", "log10_prefactor": 12.5}, {"step": "C2H4* → C2H4(g)", "times": "5/4", "rev-vdW-DF2": [0.76, 0.76, 9.4, 10.7, 11.6], "r²SCAN+rVV10": [1.09, 1.09, 5.9, 7.8, 9.1], "optB88-vdW": [0.63, 0.63, 10.8, 11.9, 12.6], "RPBE": [0.1, 0.1, 13.0, 13.1, 13.1], "log10_prefactor": 17.4}, {"step": "1/2 Co(s) + Si* → 1/2 CoSi2(s)", "times": "2", "reaction_energy_eV": {"rev-vdW-DF2": -0.63, "r²SCAN+rVV10": -0.51, "optB88-vdW": -0.66, "RPBE": -0.47}}, {"step": "2 H* → H2*", "times": "5", "rev-vdW-DF2": [0.66, 1.22, 1.5, 3.9, 5.5], "r²SCAN+rVV10": [0.96, 1.37, -0.1, 2.6, 4.4], "optB88-vdW": [0.55, 1.17, 2.0, 4.3, 5.9], "RPBE": [0.55, 1.21, 1.6, 3.9, 5.6], "bonds_at_the_saddle": "H–H 0.77 Å", "log10_prefactor": 14.6}, {"step": "H2* → H2(g)", "times": "5", "rev-vdW-DF2": [0.05, 0.05, 11.2, 11.2, 11.1], "r²SCAN+rVV10": [0.04, 0.04, 11.3, 11.3, 11.2], "optB88-vdW": [0.06, 0.06, 11.1, 11.1, 11.0], "RPBE": [-0.01, 0.0, 11.9, 11.7, 11.6], "log10_prefactor": 11.6}]}]}, "competing_reactions": {"fastest_steps_of_each_reactant_and_ligand": {"CoCl2*": [{"step": "CoCl2* → CoCl* + Cl*", "values": "as above"}, {"step": "CoCl2* + Si* → CoCl* + SiCl*", "rev-vdW-DF2": [-0.31, 0.51, 7.4, 8.4, 9.0], "r²SCAN+rVV10": [-0.45, 0.58, 6.6, 7.7, 8.5], "optB88-vdW": [-0.29, 0.41, 8.5, 9.2, 9.8], "RPBE": [0.56, 6.9, 7.9, 8.7], "bonds_at_the_saddle": "Co–Cl 3.50 Å, Cl–Si 2.96 Å", "log10_prefactor": 12.8}, {"step": "CoCl2* + SiH3* → CoCl* + SiH3Cl*", "note": "Its top isn't a converged saddle, but is held where a learned potential's was. In DFT further bonds parted beyond its top.", "rev-vdW-DF2": [0.72, 0.72, 6.3, 7.3, 8.0], "r²SCAN+rVV10": [0.96, 0.96, 3.7, 5.7, 7.0], "optB88-vdW": [0.57, 0.57, 6.0, 7.0, 7.7], "RPBE": [0.41, 0.56, 5.9, 6.9, 7.7], "log10_prefactor": 13.7}, {"step": "CoCl2* → CoCl2(g)", "rev-vdW-DF2": [3.55, 3.55, -19.6, -13.1, -8.6], "r²SCAN+rVV10": [2.99, 2.99, -13.6, -8.2, -4.4], "optB88-vdW": [3.37, 3.37, -17.6, -11.5, -7.3], "RPBE": [2.37, 2.37, -6.9, -2.7, 0.2], "log10_prefactor": 18.1}], "SiH3CH3*": [{"step": "SiH3CH3* → SiH3CH3(g)", "rev-vdW-DF2": [0.28, 0.28, 12.2, 12.6, 12.7], "r²SCAN+rVV10": [0.28, 0.28, 12.2, 12.6, 12.8], "optB88-vdW": [0.35, 0.35, 11.5, 11.9, 12.2], "RPBE": [-0.14, 0.0, 13.0, 13.1, 13.1], "log10_prefactor": 15.0}, {"step": "SiH3CH3* → SiH2CH3* + H*", "values": "as above"}, {"step": "SiH3CH3* → SiH3* + CH3*", "rev-vdW-DF2": [-0.74, 1.71, -6.2, -3.1, -0.9], "r²SCAN+rVV10": [-0.99, 1.65, -5.6, -2.6, -0.5], "optB88-vdW": [-0.61, 1.8, -7.2, -3.9, -1.6], "RPBE": [1.96, -8.9, -5.4, -2.8], "bonds_at_the_saddle": "C–Si 2.39 Å", "log10_prefactor": 11.9}]}, "the_precursor_alone": {"about": "One dose and purge of the precursor on the clean face at 400 °C, in rev-vdW-DF2's simulation.", "gases_given_off_less_taken_up_per_nm2": {"Cl2(g)": 14, "[CoCl2]2(g)": -13, "CoCl2(g)": -12, "SiCl4(g)": 9.1, "SiCl2(g)": 0.84}, "left_on_each_nm2": {"Cl*": 7.9, "Co*": 3.6, "CoCl*": 0.064, "CoCl2*": 0.058}, "doubt": "For its gases to leave at 400 °C, the model's crowding has to weaken their binding: Cl2's by at least 1.3 eV. On a real face they may stay, or react in another way.", "one_of_its_routes": "[CoCl2]2(g) → 2 Co(s) + 2 Cl2(g)", "steps": [{"step": "[CoCl2]2(g) → 2 CoCl2*", "values": "as above"}, {"step": "CoCl2* → CoCl* + Cl*", "times": "2", "values": "as above"}, {"step": "CoCl* → Co* + Cl*", "times": "2", "values": "as above"}, {"step": "2 Cl* → Cl2(g)", "times": "2", "note": "No minimum was found for Cl2*, whose pieces stand for it.", "rev-vdW-DF2": [3.61, 3.61, -22.1, -15.6, -11.0], "r²SCAN+rVV10": [4.12, 4.12, -27.6, -20.1, -14.8], "optB88-vdW": [3.59, 3.59, -21.9, -15.4, -10.8], "RPBE": [2.9, 2.9, -14.6, -9.3, -5.7], "log10_prefactor": 16.2}, {"step": "Co* → Co(s)", "times": "2", "values": "as above"}]}, "by_thermodynamics": {"about": "Each reactant's most favourable overall reaction by itself or with the film, whatever its rate, among the calculated solids and this network's gases, by rev-vdW-DF2's free energy at 300 °C.", "CoCl2": {"reaction": "3 CoSi2(s) + [CoCl2]2(g) → 5 CoSi(s) + SiCl4(g)", "electronic energy, and free energy at 200, 300 and 400 °C with each gas at 1 bar, in eV": {"rev-vdW-DF2": [-6.18, -5.7, -5.6, -5.5], "r²SCAN+rVV10": [-4.84, -4.35, -4.26, -4.16], "optB88-vdW": [-5.68, -5.19, -5.1, -5.0], "RPBE": [-5.32, -4.83, -4.74, -4.64]}, "agreement": "The functionals agree on the sign at 300 °C, where they differ by up to 1.34 eV, or 27% of its mean size."}, "SiH3CH3": {"reaction": "SiH3CH3(g) → SiC(s) + 3 H2(g)", "electronic energy, and free energy at 200, 300 and 400 °C with each gas at 1 bar, in eV": {"rev-vdW-DF2": [-0.01, -1.2, -1.38, -1.57], "r²SCAN+rVV10": [0.08, -1.11, -1.29, -1.48], "optB88-vdW": [0.03, -1.17, -1.35, -1.53], "RPBE": [0.6, -0.59, -0.77, -0.96]}, "agreement": "The functionals agree on the sign at 300 °C, where they differ by up to 0.61 eV, or 51% of its mean size."}}, "decomposition_in_the_gas": {"method": "Single points in Gaussian bases in our DFT code, on PBE0-D3(BJ) structures, for the single steps that a search with the learned potential OrbMol-v2 found likeliest. Saddles have transition-state theory's rates, and bonds that break without one a ceiling, from rejoining at every collision. The rates are for 10 Pa of the vapour in 100 Pa of N2, and are forward ones alone, so less is lost where the products rejoin. Surfaces, chains and routes of several steps aren't counted, and can be far faster. Against 5 measured rates of silanes' and aluminium alkyls' eliminations at high pressure, the rates were off by a mean factor of 18.1 in ωB97M-V, 19.8 in PBE0-D3(BJ) and 86.0 in r²SCAN-D4. As free-energy barriers, in ωB97M-V, 8 differences between them of over 0.2 eV (0.68 on average) were 29% off, and 100% had the right sign. So ωB97M-V missed our pass mark (tenfold, with differences under 50% off and 85% right in sign). No transition metal's rate was checked, nor the slowing at low pressure. These rates aren't in the simulation.", "CoCl2": {"fastest_at_400_°C": "CoCl2 → CoCl + Cl", "doubts": ["The splitting of Co2Cl4 isn't counted as decomposition. In ωB97M-V, under 0.1% of the formula units in 10 Pa are single CoCl2 at 100 °C, and 99.2% at 400 °C. The total lacks their reactions with each other, and the oligomers' own channels."], "log10 of a ceiling on the calculated channels' forward rate per second at 200, 300 and 400 °C": {"ωB97M-V": [-34.8, -26.1, -20.5], "PBE0-D3(BJ)": [-35.9, -26.8, -21.1], "r²SCAN-D4": [-36.8, -27.6, -21.7], "ωB97M(2)": [-34.3, -25.6, -20.1], "CCSD(T)": [-36.7, -27.6, -21.9]}}, "SiH3CH3": {"fastest_at_400_°C": "SiH3CH3 → SiHCH3 + H2", "doubts": ["This molecule is one of the check's. At 915 °C and high pressure, ωB97M-V's rate for single molecules is 1.8 times too slow."], "log10 of the calculated channels' forward rate per second at 200, 300 and 400 °C": {"ωB97M-V": [-14.1, -9.2, -5.7], "PBE0-D3(BJ)": [-12.9, -8.2, -4.9], "r²SCAN-D4": [-12.6, -7.9, -4.7], "ωB97M(2)": [-15.1, -10.0, -6.4], "CCSD(T)": [-14.6, -9.5, -6.0]}}}}, "simulated_growth": {"about": "Simulated every 25 °C. Growth is the metal's atoms a nm² in the last cycle, and counts from 0.15. It's unlimited, as in chemical vapour deposition, if it's over 30 or if a dose of the precursor by itself still deposits over a quarter as much after 200 to 1,900 s of it, on the shared steps, which lack any traps or routes that this cycle's add. That deposit may then still be changing, by tenfold or more. What one reactant deposits otherwise is named at about that share, and etching is a net loss of the metal. Such rates assume an endless supply of gas. Self-limited growth needn't be saturated, since the cycle may clear the residues that stop a reactant by itself. A window is where growth is self-limited, the metal's share of the deposit is within 9 at.% of the film's, the precursor doesn't go on depositing with its residues, and no foreign solid is named. One is named only if it's favoured at the end of every dose (in unlimited growth, of the precursor's), among the elements and the incomplete set of compounds, nearly all binary, that were calculated. The face also has to hold over one atom a nm² of each of its foreign elements, even if only in whole ligands, so a solid may be favoured within a window too. Of several, the one that gains most for each of its atoms is named, though another may be more stable. All four functionals put every checked deposition from a halide, a carbonyl or RuO4 too far uphill, by about half of its enthalpy's mean size, so a lack of growth, or etching, may be false even where they agree.", "doubt": "For this halide the functionals may err downhill. rev-vdW-DF2's enthalpy of 1/2 [CoCl2]2(g) → Co(s) + Cl2(g) at 25 °C is 0.99 eV, 40% under ωB97M-V's 1.66 (which uses the metal's measured sublimation), and optB88-vdW's is near it. So their growth, above all by the precursor alone, may be false or begin too cold. Any metal from the precursor by itself grows at this compound face's rates, though it would soon cover the face, so such growth may be false. In rev-vdW-DF2 CoCl2's dose is over 10,000 times its vapour pressure at 50 to 225 °C, so it would probably just condense there. The model doesn't let it, so any growth there may be false. Growth counts as self-limited at 650 °C in r²SCAN+rVV10, though it's unlimited at a lower temperature. Only thresholds tell the two apart, so it may still rise in step with the dose. In rev-vdW-DF2 at 200 to 400 °C a dose converts or removes nearly all of the main solid in the one layer within reach, so with a deeper reach it might go on. Near or below the simulated amounts of Cl*, DFT's layers rebuild the face or react, so their saturation is unsure, and a real face may go on reacting. Whether rev-vdW-DF2 has a window rests on which adsorbates are assumed to crowd each other.", "rev-vdW-DF2": {"outcomes": {"50 °C": "no growth of CoSi2, with solid CoCl2 favoured", "75 °C": "no growth of CoSi2, with solid C favoured", "100 to 125 °C": "no growth of CoSi2", "150 °C": "self-limited growth, off the film's composition, with solid C favoured", "175 °C": "self-limited growth, off the film's composition", "200 to 250 °C": "self-limited growth, off the film's composition; a dose converts or removes nearly all of the main solid within reach, so the amounts may depend on that assumed depth", "275 °C": "self-limited growth; a dose converts or removes nearly all of the main solid within reach, so the amounts may depend on that assumed depth", "300 °C": "unlimited growth, off the film's composition; a dose converts or removes nearly all of the main solid within reach, so the amounts may depend on that assumed depth", "325 to 650 °C": "unlimited growth; a dose converts or removes nearly all of the main solid within reach, so the amounts may depend on that assumed depth"}, "°C": [100, 150, 200, 250, 300, 350, 400], "Co in a cycle": [0, 0.69, 6.3, 18, 55, 62], "Si in a cycle": [0, 0.36, 6.3, 23, 110, 120], "Co from the precursor alone": [0, 0, 0.02, 0.19, 1.2, 5.0, 14], "still_changing_in_the_last_cycle": "150 °C", "earlier_cycles_that_did_grow_where_the_last_doesn't,_if_ten_or_more": {"50 °C": 10, "100 °C": 22}, "at_125_°C_where_the_cycles_give_no_growth": {"left_on_each_nm2": {"Cl*": 8.1, "SiCl3*": 3.3, "Co*": 2.6}, "most_limiting_step": "SiH3CH3* → SiH2CH3* + H*, in the dose and purge of SiH3CH3. Its barrier on the bare face is 0.40 eV. Made ten times faster both ways, it raises the growth a few cycles later from -3.9e-05 to 0.0053, the most of 18 tried that pile up no residue. Over the last 20 of 200 more cycles the mean growth is 0.014 with that haste, and 0.0052 without."}}, "r²SCAN+rVV10": {"outcomes": {"50 to 150 °C": "no growth of CoSi2, with solid CoCl2 favoured", "175 to 200 °C": "self-limited growth, off the film's composition, with solid CoCl2 favoured", "225 °C": "self-limited growth, off the film's composition", "250 to 350 °C": "self-limited growth, off the film's composition; a dose converts or removes nearly all of the main solid within reach, so the amounts may depend on that assumed depth", "375 to 400 °C": "self-limited growth; a dose converts or removes nearly all of the main solid within reach, so the amounts may depend on that assumed depth", "425 °C": "unlimited growth; a dose converts or removes nearly all of the main solid within reach, so the amounts may depend on that assumed depth", "450 to 575 °C": "unlimited growth, with solid C favoured; a dose converts or removes nearly all of the main solid within reach, so the amounts may depend on that assumed depth", "600 to 625 °C": "unlimited growth; a dose converts or removes nearly all of the main solid within reach, so the amounts may depend on that assumed depth", "650 °C": "self-limited growth; a dose converts or removes nearly all of the main solid within reach, so the amounts may depend on that assumed depth"}, "°C": [100, 150, 200, 250, 300, 350, 400], "Co in a cycle": [0.0057, 0.044, 0.81, 8.0, 22, 22, 26], "Si in a cycle": [0, 0.013, 0.71, 8.0, 22, 25, 52], "Co from the precursor alone": [0, 0, 0, 0, 0, 0.0083, 0], "at_150_°C_where_the_cycles_give_no_growth": {"left_on_each_nm2": {"Cl*": 8.1, "SiCl3*": 3.3, "Co*": 2.3, "H*": 1.1}, "most_limiting_step": "Cl* + H* → HCl*, in the dose and purge of CoCl2. Its barrier on the bare face is 1.60 eV. Made ten times faster both ways, it raises the growth a few cycles later from 0.044 to 0.12, the most of 18 tried that pile up no residue. Over the last 20 of 200 more cycles the mean growth is 0.11 with that haste, and 0.044 without."}}, "optB88-vdW": {"outcomes": {"50 °C": "no growth of CoSi2, with solid CoCl2 favoured", "75 °C": "no growth of CoSi2", "100 to 125 °C": "no growth of CoSi2, with solid CoCl2 favoured", "150 °C": "no growth of CoSi2", "175 to 200 °C": "self-limited growth, off the film's composition", "225 to 250 °C": "self-limited growth, off the film's composition; a dose converts or removes nearly all of the main solid within reach, so the amounts may depend on that assumed depth", "275 °C": "self-limited growth; a dose converts or removes nearly all of the main solid within reach, so the amounts may depend on that assumed depth", "300 to 650 °C": "unlimited growth; a dose converts or removes nearly all of the main solid within reach, so the amounts may depend on that assumed depth"}, "°C": [100, 150, 200, 250, 300, 350, 400], "Co in a cycle": [0, 0, 1.0, 11, 43, 38], "Si in a cycle": [0, 0, 0.52, 86, 76], "Co from the precursor alone": [0, 0, 0.0092, 0.015, 0.073, 0.36, 1.1], "earlier_cycles_that_did_grow_where_the_last_doesn't,_if_ten_or_more": {"50 °C": 11}, "at_150_°C_where_the_cycles_give_no_growth": {"left_on_each_nm2": {"Cl*": 8.1, "SiCl3*": 3.3, "Co*": 2.8}, "most_limiting_step": "SiH3CH3* → SiH2CH3* + H*, in the dose and purge of SiH3CH3. Its barrier on the bare face is 0.50 eV. Made ten times faster both ways, it raises the growth a few cycles later from 0.0026 to 0.016, the most of 14 tried that pile up no residue. Over the last 20 of 200 more cycles the mean growth is 0.12 with that haste, and 0.0038 without."}}, "RPBE": {"outcomes": {"50 to 300 °C": "no growth of CoSi2", "325 to 375 °C": "self-limited growth, off the film's composition", "400 to 425 °C": "self-limited growth, off the film's composition, with solid C favoured", "450 to 550 °C": "self-limited growth, off the film's composition", "575 to 650 °C": "self-limited growth, off the film's composition; a dose converts or removes nearly all of the main solid within reach, so the amounts may depend on that assumed depth"}, "°C": [100, 150, 200, 250, 300, 350, 400], "Co in a cycle": [0, 0, 0, 0.022, 0.084, 0.28, 0.76], "Si in a cycle": [0, -0.016, 0, 0, 0, 0, 0.011], "Co from the precursor alone": [0, -0.041, 0.011, 0, 0, 0, 0], "still_changing_in_the_last_cycle": "150 to 175 °C", "earlier_cycles_that_did_grow_where_the_last_doesn't,_if_ten_or_more": {"200 °C": 15}, "at_300_°C_where_the_cycles_give_no_growth": {"left_on_each_nm2": {"CoCl*": 4.6, "Co*": 4.0, "Cl*": 0.17}, "most_limiting_step": "SiH3CH3* → SiH2CH3* + H*, in the dose and purge of SiH3CH3. Its barrier on the bare face is 0.54 eV. Made ten times faster both ways, it raises the growth a few cycles later from 0.084 to 0.79, the most of 13 tried that pile up no residue. Over the last 20 of 200 more cycles the mean growth is 0.79 with that haste, and 0.084 without."}}, "rev-vdW-DF2, if every adsorbate crowds every other": {"50 to 100 °C": "no growth of CoSi2, with solid CoCl2 favoured", "125 to 225 °C": "no growth of CoSi2", "250 °C": "unlimited growth, off the film's composition, with solid CoCl2 favoured", "275 °C": "self-limited growth, off the film's composition", "300 to 375 °C": "unlimited growth, off the film's composition", "400 °C": "unlimited growth, off the film's composition; a dose converts or removes nearly all of the main solid within reach, so the amounts may depend on that assumed depth", "425 to 650 °C": "unlimited growth; a dose converts or removes nearly all of the main solid within reach, so the amounts may depend on that assumed depth"}, "rev-vdW-DF2, if a metal atom can join or leave the film with one halogen, as at a kink": {"50 °C": "no growth of CoSi2, with solid CoCl2 favoured", "75 °C": "no growth of CoSi2, with solid C favoured", "100 to 125 °C": "no growth of CoSi2", "150 °C": "self-limited growth, off the film's composition, with solid C favoured", "175 °C": "self-limited growth, off the film's composition", "200 to 250 °C": "self-limited growth, off the film's composition; a dose converts or removes nearly all of the main solid within reach, so the amounts may depend on that assumed depth", "275 °C": "self-limited growth; a dose converts or removes nearly all of the main solid within reach, so the amounts may depend on that assumed depth", "300 °C": "unlimited growth, off the film's composition; a dose converts or removes nearly all of the main solid within reach, so the amounts may depend on that assumed depth", "325 to 650 °C": "unlimited growth; a dose converts or removes nearly all of the main solid within reach, so the amounts may depend on that assumed depth"}}, "one_simulated_cycle": {"about": "Only the largest amounts are given.", "doses": [{"dose": "CoCl2", "gases_given_off_less_taken_up": {"[CoCl2]2(g)": -13, "SiCl4(g)": 7.7, "SiCl2(g)": 1.9, "SiCl3CH3(g)": 0.96, "Cl2(g)": 0.52, "CoCl2(g)": -0.5, "HCl(g)": 0.054}, "left_after_its_purge": {"Cl*": 8.0, "Co*": 3.5, "SiCl3*": 3.3}, "change_in_solids": {"Co(s)": 17, "Co2Si(s)": 6.3, "CoSi2(s)": -3.1, "CoSi(s)": -2.8}}, {"dose": "SiH3CH3", "gases_given_off_less_taken_up": {"H2(g)": 95, "SiH3CH3(g)": -52, "C2H4(g)": 25, "HCl(g)": 16, "CH4(g)": 0.076, "CH3(g)": 0.0061}, "left_after_its_purge": {"Si*": 9.4, "Cl*": 1.6, "SiCH3*": 0.99, "SiCl*": 0.74}, "change_in_solids": {"CoSi2(s)": 17, "Co(s)": -17, "CoSi(s)": 16, "Co2Si(s)": -6.3}}]}, "simulated_window_up_to_400_°C": {"r²SCAN+rVV10": "375 to 400 °C", "optB88-vdW": "275 °C", "RPBE": "none", "rev-vdW-DF2, if every adsorbate crowds every other": "none", "caveat": "Within rev-vdW-DF2's window, a long dose of the precursor by itself favours solid CoCl2. So it would condense at this pressure.", "solids_within_a_cycle": "The model keeps such atoms on top, for another dose to remove, so a real film may be less pure, or that solid.", "self-limited growth, without the window's other conditions": {"r²SCAN+rVV10": "175 to 400 °C", "optB88-vdW": "175 to 275 °C", "RPBE": "325 to 400 °C"}}}